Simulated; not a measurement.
{"formula": "Sc2Ti2O5S2", "space_group": "I4/mmm", "property": "phonon spectrum", "method": {"name": "harmonic phonons by finite displacements in r²SCAN", "program": "Our DFT code for the forces and phonopy 4.13 for the interpolation, with our own scripts for the force constants and sums", "known_error": "In our tests of r²SCAN, 11 of 136 crystals with a measured structure had an imaginary mode, and in 7 crystals whose lowest mode was at 20i to 73i cm⁻¹, VASP's lay within 9 cm⁻¹ of it."}, "notes": ["The force constants are from frozen waves at 4 distinct wavevectors, on a superlattice that is at least 7 Å across.", "The LO–TO splitting is from Born charges and ε∞ found by perturbation theory in our DFT code with r²SCAN.", "The optical frequencies at Γ are without the shift of the longitudinal modes.", "The zone's boundary is listed only where a wave doubles the cell.", "The dispersion's lines are in the reciprocal axes of the conventional cell, and run from Γ up to the wave that doubles the primitive cell. A point with * is interpolated, which is least sure for the lowest branches, and can make a real mode imaginary. At ζ = 0 the longitudinal modes have their shift for that direction. On a superlattice under 10 Å across, a low mode with * can be off by half or more, as one was in our test of HfVGe.", "A negative frequency is an imaginary one.", "Wavevectors q are in the reciprocal axes of the conventional cell."], "caution": "Some of these results are doubtful; see the notes after them.", "structure": {"cell": {"a": 3.661, "c": 22.464}, "sites": [["Sc", "4e", 0, 0, 0.3312], ["Ti", "4e", 0, 0, 0.0803], ["O", "2a", 0, 0, 0], ["O", "8g", 0, 0.5, 0.1046], ["S", "4e", 0, 0, 0.2088]], "relaxed_in": "r²SCAN", "starting_structure": "a calculated one from the Alexandria database"}, "values": {"has_imaginary_modes": true, "most_imaginary_frequency_cm-1": -128, "most_imaginary_at": "q = (1/2, 1/2, 0)", "highest_frequency_cm-1": 1028, "optical_frequencies_at_gamma_cm-1": [86, 86, 138, 138, 172, 172, 190, 190, 193, 207, 207, 210, 232, 232, 245, 245, 248, 248, 275, 276, 287, 326, 372, 448, 596, 608, 608, 608, 608, 881], "highest_longitudinal_frequency_at_gamma_cm-1": 1028, "frequencies_at_zone_boundary_cm-1": {"q = (1/2, 1/2, 0)": [-128, -127, 128, 152, 157, 158, 166, 174, 174, 176, 177, 196, 210, 255, 258, 270, 285, 312, 320, 345, 347, 436, 454, 455, 460, 462, 511, 512, 521, 527, 677, 863, 888], "q = (0, 0, 1)": [43, 43, 65, 65, 104, 126, 152, 152, 159, 159, 199, 199, 202, 202, 232, 232, 244, 244, 248, 249, 249, 275, 286, 326, 349, 382, 522, 596, 608, 608, 608, 608, 1028], "q = (1/2, 0, 1/2)": [123, 127, 134, 148, 149, 158, 164, 165, 183, 193, 202, 203, 225, 226, 235, 279, 296, 314, 326, 332, 350, 358, 358, 367, 398, 490, 493, 504, 571, 571, 649, 792, 864]}, "dispersion_cm-1": {"(ζ, 0, 0)": {"ζ = 0": [0, 0, 0, 86, 86, 138, 141, 172, 172, 190, 191, 193, 207, 210, 223, 232, 232, 245, 245, 248, 275, 276, 287, 326, 372, 411, 448, 596, 608, 608, 608, 743, 881], "ζ = 1/6*": [-44, 69, 115, 123, 125, 136, 142, 173, 190, 195, 206, 211, 219, 226, 239, 244, 252, 255, 260, 265, 286, 299, 322, 328, 363, 426, 442, 557, 601, 601, 615, 760, 877], "ζ = 1/2*": [123, 127, 134, 146, 152, 158, 164, 165, 176, 202, 203, 206, 215, 225, 238, 287, 287, 318, 324, 332, 349, 358, 358, 368, 397, 490, 492, 504, 571, 571, 649, 792, 864], "ζ = 1": [43, 43, 65, 65, 104, 126, 152, 152, 159, 159, 199, 199, 202, 202, 232, 232, 244, 244, 248, 249, 249, 275, 286, 326, 349, 382, 522, 596, 608, 608, 608, 608, 1028]}, "(ζ, ζ, 0)": {"ζ = 0": [0, 0, 0, 86, 86, 138, 141, 172, 172, 190, 191, 193, 207, 210, 223, 232, 232, 245, 245, 248, 275, 276, 287, 326, 372, 411, 448, 596, 608, 608, 608, 743, 881], "ζ = 1/4*": [80, 125, 126, 150, 153, 155, 174, 178, 185, 205, 208, 212, 221, 222, 239, 245, 297, 312, 316, 321, 340, 347, 350, 351, 406, 456, 475, 499, 562, 568, 651, 807, 875], "ζ = 1/2": [-128, -127, 128, 152, 157, 158, 166, 174, 174, 176, 177, 196, 210, 255, 258, 270, 285, 312, 320, 345, 347, 436, 454, 455, 460, 462, 511, 512, 521, 527, 677, 863, 888]}, "(0, 0, ζ)": {"ζ = 0": [0, 0, 0, 86, 86, 138, 138, 172, 172, 190, 190, 193, 207, 207, 222, 232, 232, 245, 245, 248, 248, 275, 287, 326, 361, 372, 521, 596, 608, 608, 608, 608, 1028], "ζ = 1/2*": [26, 26, 58, 77, 77, 143, 143, 165, 166, 166, 194, 194, 205, 205, 232, 232, 239, 245, 245, 249, 249, 275, 286, 326, 354, 378, 521, 596, 608, 608, 608, 608, 1028], "ζ = 1": [43, 43, 65, 65, 104, 126, 152, 152, 159, 159, 199, 199, 202, 202, 232, 232, 244, 244, 248, 249, 249, 275, 286, 326, 349, 382, 522, 596, 608, 608, 608, 608, 1028]}}, "density_of_states": {"bin_width_cm-1": 100, "percent_of_modes": [3, 28, 25, 17, 10, 8, 4, 2, 4, 0, 0], "percent_imaginary": 0.7}, "mean_frequency_cm-1": null, "zero_point_energy_meV_per_atom": null, "vibrational_entropy_J_per_K_mol_atoms": null, "isochoric_heat_capacity_J_per_K_mol_atoms": null}, "ground_state": {"method": "r²SCAN", "program": "our DFT code", "energy_above_hull_meV_per_atom": 64, "magnetic_order": "none"}, "notes_on_the_results": {"notes": ["There are imaginary modes at 1 of the 4 wavevectors that were calculated. The lowest calculated mode is 128i cm⁻¹ at q = (1/2, 1/2, 0). It has 100% of its kinetic energy on O, and moves the atoms mostly perpendicular to c. O moves furthest. So the crystal would distort at 0 K, unless zero-point motion prevents it. Heat can make such a structure stable, which harmonic phonons can't show.", "The sums over the modes don't count as values, since they need every mode to be real. With every imaginary mode, which is 0.7% of all, taken as a real one of the same size, the sums over the zone give a mean frequency of 326 cm⁻¹, a zero-point energy of 60.7 meV per atom, and at 298 K an entropy of 20.8 and a heat capacity of 19.9 J/(K·mol of atoms).", "The remaining notes are on the crystal's structure and ground state.", "At its size, the gap in r²SCAN is typically 20 to 40% too narrow, by our tests, and can be under half the real one."]}, "run_times": {"this_property": ["Our DFT code, r²SCAN single point (11 atoms, 392 k-points): 14 s on 4 vCPUs (Intel Xeon).", "Our DFT code, r²SCAN single point, 33 runs: from 8 s (11 atoms, 392 k-points) to 1.7 min (22 atoms, 196 k-points) on 16 vCPUs, summing to 18 min.", "Our DFT code, r²SCAN DFPT permittivity and Born charges with their ground state (11 atoms, 144 k-points, further k-points of its own for the field's response): 22 s on 16 vCPUs (Intel Xeon).", "phonopy, phonon spectrum and thermal properties from given force constants (11 atoms): 3 s on 4 vCPUs (AMD EPYC).", "phonopy, phonon density of states from given force constants (11 atoms): 2 s on 4 vCPUs (AMD EPYC).", "phonopy, phonon dispersion from given force constants (11 atoms): 1 s on 4 vCPUs (AMD EPYC).", "Together these used 5.1 vCPU-hours."]}}